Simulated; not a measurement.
{"formula": "Ta3Au2", "space_group": "I4/mmm", "property": "Bader charges", "method": {"name": "r²SCAN, with Bader's analysis of the density", "program": "our DFT code", "known_error": "In our tests on over 100 crystals, our DFT code's and VASP's mean charges of an element differed by 0.01 e in the median, and by about 0.3 e at most, in perchlorates, where our DFT code's match a calculation with all the electrons."}, "notes": ["Sites are numbered by element in the order of the structure's list, and are given only where an element's atoms differ by 0.05 e or more.", "A Bader charge is not an oxidation state: in a salt it's usually smaller, and in an alloy it also counts how the atoms share the space.", "Our own script averages the atoms' charges, and gives any maximum of the density on a bond between two like atoms of a non-metal or metalloid to those atoms.", "Electrons between the atoms, as in an electride, count as an atom's unless the density has a maximum there.", "The values leave out spin–orbit coupling."], "structure": {"cell": {"a": 3.38, "c": 15.369}, "sites": [["Ta", "2a", 0, 0, 0], ["Ta", "4e", 0, 0, 0.3983], ["Au", "4e", 0, 0, 0.1992]], "relaxed_in": "r²SCAN", "starting_structure": "a calculated one from the Open Quantum Materials Database"}, "values": {"mean_charges_e": {"Ta": 0.57, "Au": -0.86}, "charges_of_unlike_sites_e": {"Ta1": 0.21, "Ta2": 0.75}, "mean_basin_volumes_Å3": {"Ta": 16.2, "Au": 19.5}}, "ground_state": {"method": "r²SCAN", "program": "our DFT code", "energy_above_hull_meV_per_atom": 0, "magnetic_order": "none"}, "run_times": {"this_property": ["Our DFT code, r²SCAN single point with Bader charges (5 atoms, 1,125 k-points): 16 s on 4 vCPUs (AMD EPYC)."]}}